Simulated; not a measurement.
{"material": "amorphous Ti₀.₈Hf₀.₂O₂ on monolayer WS₂", "family": "amorphous insulators on monolayer channels", "design": {"channel": "WS2", "host": "Ti", "guest": "Hf", "share": 0.2, "nitrogen": 0}, "what": "band alignment of amorphous Ti₀.₈Hf₀.₂O₂ and monolayer WS₂, as the mean of 15 stacks", "method": "A stack is periodic, with one perfect trigonal prismatic sheet of 12 formula units between the two faces of a film of the insulator. The film was melted and quenched alone by the learned potential PET-MAD, with every mass set to 25 u, and four hydrogens on each face, which extra anions balance (two H₂O in an oxide). Restraints kept it within 21 Å, the anions apart, and each hydrogen on an anion near its face. That potential, with D3's dispersion, laid the sheet on the film and set the stack's height. Then r²SCAN+rVV10 relaxed its atoms for up to about eight steps at Γ, and r²SCAN at one other k-point lined up the sheet and the film's middle by the potentials at their atoms. The insulator's edges are medians over 6 cells of the glass alone, which PET-MAD quenched and r²SCAN relaxed. They are from PBE0 with 1/ε∞ of exact exchange, in one snapshot of PET-MAD's zero-point and 300 K vibrations. The sheet is cut from the 2H crystal, as r²SCAN+rVV10 relaxes that. Its edges are the free sheet's in HSE06, each moved as spin–orbit coupling moves r²SCAN's. The code is our DFT code, but for the crystal, the spin–orbit shifts and the glass's ε∞, which are VASP's. VASP is version 6.6.1, in our patched build r9 for the channel, and our patched build r10 for the permittivity. Stacks and cells of the glass are tested by their structures, with limits of our own, and those that fail are left out of the means. A stack fails if its film flew apart in the melt, if its film is polarised, if it holds a molecule of N₂, or if it partly crystallised. A cell of the glass fails for either of the last two reasons, and also counts as partly crystallised if neighbouring cations' bond-order vectors q₆ overlap by over 0.5 on average. One with a bond between two anions is also run in r²SCAN on 2×2×2 k-points, and fails unless it has a gap of at least 0.5 eV there. Any that fail several tests are counted under only one. The method's own check against measurements was made without these tests. A film counts as polarised if its ions' formal charges, such as −2 for O, add up to a dipole of over 15 e Å, or if its potential varies by over 1 eV with depth. That potential is r²SCAN's at the atoms, less the bulk glass's, averaged over each of six layers 3 Å deep, and without the part that the two surfaces share in the median of this design's films. In 1 of the 6 cells of the glass that count, the relaxation stopped with a force of over 0.1 eV/Å left. The largest is 0.21 eV/Å. In 3 of the 6 cells of the glass that count, the conduction edge passes over a different number of empty levels in the snapshot than at rest, so its shift with the vibrations is partly a change of level. PET-MAD gives forces in two ways, as the gradient of its energy and by a quicker direct prediction, which needn't agree with it. The glass alone was quenched with the gradient. The stacks, and the glasses in the method's own check against measurements, were quenched with the direct forces. The optical permittivity is from r²SCAN in VASP.", "check_against_measurements": {"summary": "This method failed its check, against 20 barriers for holes by photoemission on MoS₂ and WS₂ of one or more layers. A change of insulator was 1.31 eV off (root mean square), where 0.5 was allowed and predicting no change gives 1.28. The values were 1.0 eV off, and the worst, one each of TiO₂ and ZnO, 2.5 eV. Three changes of channel on silica were 0.95 eV off, against 0.57. Six conduction edges by internal photoemission were from 0.4 eV too low to 1.4 eV too high. These figures are from before hydrogen was tethered to the anions in the melt. The channel's gap, which the barrier for electrons subtracts, is unchecked, as are the density, the permittivity and the bonds.", "properties": {}}, "caveats": ["A stack has a gap if r²SCAN gives it over 0.3 eV at its one k-point. The others are averaged in, and the mean is unsound if they are the majority.", "By our own rule, a cell is partly crystallised if its cations' strongest Bragg peak is over half a perfect crystal's. Glassy ones have 0.15 to 0.4 of it, and some lie between.", "The hybrid's gaps of these glasses can miss those of real films by about 2 eV either way. Silica's is 9.9 eV against a measured 8.9 (Afanas'ev and Stesmans, 2000).", "The quick quench leaves defects in some films, such as molecules of water, or silicon with under four anions."], "caution": "Some of these results are doubtful; see the notes after them.", "percent_of_stacks_with_a_gap": 100.0, "channel_gap_ev": 2.09, "values": {"electron_barrier_ev": 0.119, "hole_barrier_ev": 2.453, "insulator_gap_ev": 4.662, "density_g_cm3": 4.379, "optical_permittivity": 4.513}, "standard_errors_of_sampling": {"electron_barrier_ev": 0.126, "hole_barrier_ev": 0.098, "insulator_gap_ev": 0.094, "density_g_cm3": 0.073, "optical_permittivity": 0.073}, "standard_deviation_between_stacks_ev": 0.356, "with_the_glass_edges_from": {"r2scan": {"electron_barrier_ev": -0.516, "hole_barrier_ev": 1.804}, "hse06": {"electron_barrier_ev": -0.013, "hole_barrier_ev": 2.452}, "dielectric_dependent_pbe0_at_rest": {"electron_barrier_ev": 0.277, "hole_barrier_ev": 2.683}}, "tests_of_the_structures": {"stacks": {"calculated": 16, "passed": 15, "polarised": 1}, "cells_of_the_glass": {"calculated": 6, "passed": 6}}, "estimate_for_four_sheets": {"how": "No such stack was calculated. Four free sheets' edges are placed by the potentials at their outermost sheet's atoms, in the monolayer's line-up. They are from a 6×6 k-mesh, which can widen the gap by about 0.1 eV.", "electron_barrier_ev": 0.154, "hole_barrier_ev": 2.834, "channel_gap_ev": 1.674}, "definitions": "The barrier for holes is the channel's valence edge less the insulator's, and that for electrons is the insulator's conduction edge less the channel's. By our own rule, the glass's valence edge passes over one filled level for every 20 anions, which in oxides usually puts it 0.2 to 0.7 eV under the highest, and with nitrogen can put it further. Its conduction edge passes over up to as many empty levels that are spread over fewer than ten atoms.", "notes_on_the_results": {"caveats": ["The barriers rest on the dipoles of the film's faces, which the potential and the assumed amount of hydrogen set, and the standard errors leave that out. The potential feels no long-range field, and nothing keeps a film unpolarised. So a stack's barriers are for the film's middle, between faces whose own can differ by up to 1 eV in the stacks that count. An insulator that is grown on a sheet may meet it quite differently, and its screening of the sheet's gap isn't included."]}, "run_times": ["r²SCAN and HSE06 on the channel in our DFT code, 2 runs (3 to 12 atoms): 22 to 28 s each on 16 vCPUs (AMD EPYC, Intel Xeon).", "melt and quench of the film with PET-MAD, 16 runs (132 atoms): 1,575 to 3,360 s each on 4 vCPUs (AMD EPYC).", "relaxation of the sheet on the film with PET-MAD and D3, 16 runs (168 atoms): 406 to 713 s each on 4 vCPUs (AMD EPYC).", "r²SCAN+rVV10 relaxation of the stack in our DFT code, 16 runs (168 atoms): 66 to 275 s each on 16 vCPUs (AMD EPYC, Intel Xeon).", "melt, quench and vibrations of the glass with PET-MAD, on its energy's gradient, 6 runs (105 atoms): 3,963 to 4,126 s each on 4 vCPUs (AMD EPYC).", "r²SCAN relaxation of the glass in our DFT code, 6 runs (105 atoms): 159 to 551 s each on 16 vCPUs (AMD EPYC, Intel Xeon).", "levels of the glass in our DFT code, once with HSE06 and twice with dielectric-dependent PBE0, 6 runs (105 atoms): 315 to 553 s each on 16 vCPUs (AMD EPYC, Intel Xeon)."]}